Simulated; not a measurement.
{"formula": "ScNb6Sn6", "space_group": "P6/mmm", "property": "electric field gradients and quadrupole couplings", "method": {"name": "r²SCAN", "program": "dft", "known_error": "In our tests on 74 crystals, 83 quadrupole couplings of various elements lay typically 10% from the measured ones, and within 25% four times in five, though small ones can be far off."}, "notes": ["The gradients are for atoms at rest. Vzz is the tensor's principal value of largest size. A coupling is the size of eQVzz/h, for the isotope's tabulated quadrupole moment Q (Stone, IAEA, INDC(NDS)-0833, 2021). A site's number counts its element's sites in the structure's order.", "Spin–orbit coupling is left out, which can move the gradients at and beside Sn. In our tests it moved some heavy elements' by next to nothing, and Bi's in Bi₂Se₃ by over half."], "caution": "Some of these results are doubtful; see the notes after them.", "values": {"sites": {"Sc": {"Vzz_1e21_V_per_m2": -1.98, "asymmetry": 0.0, "isotope": "45Sc", "quadrupole_coupling_size_MHz": 10.5, "highest_NQR_line_MHz": 2.25}, "Nb": {"Vzz_1e21_V_per_m2": -11.8, "asymmetry": 0.88, "Vzz_axis": "at right angles to c", "isotope": "93Nb", "quadrupole_coupling_size_MHz": 91.6, "highest_NQR_line_MHz": 14.3}, "Sn1": {"Vzz_1e21_V_per_m2": -21.7, "asymmetry": 0.0}, "Sn2": {"Vzz_1e21_V_per_m2": -25.3, "asymmetry": 0.0}, "Sn3": {"Vzz_1e21_V_per_m2": 23.2, "asymmetry": 0.0}}}, "structure": {"cell": {"a": 5.754, "c": 9.614}, "sites": [["Sc", "1a", 0, 0, 0], ["Nb", "6i", 0.5, 0, 0.2487], ["Sn", "2c", "1/3", "2/3", 0], ["Sn", "2d", "1/3", "2/3", 0.5], ["Sn", "2e", 0, 0, 0.3118]], "relaxed_in": "r²SCAN", "starting_structure": "a guess, made by putting other elements into another crystal's structure, and relaxing or resizing it with learned potentials"}, "ground_state": {"method": "r²SCAN", "program": "dft", "energy_above_hull_meV_per_atom": 0, "magnetic_order": "none"}, "notes_on_the_results": {"notes": ["By Löwdin's projections, Nb's d orbitals hold 4.41 electrons, and dxy + dx²−y² − (dxz + dyz)/2 − dz² is −0.20, with z along the axis of Vzz. These counts move charge from anions to cations, so they compare only between sites with like neighbours, and to about 0.03 electron. A positive imbalance makes Vzz more positive, but uneven p orbitals, which aren't counted, often outweigh it.", "At Sc, Sn1, Sn2 and Sn3, a coarser mesh of k-points may change the gradient by up to a quarter, or by 0.04 × 10²¹ V/m² where it is small.", "Where the asymmetry is near 1, Vzz's sign and axis say little."]}, "run_times": {"this_property": ["r²SCAN single point with electric field gradients (13 atoms, 847 k-points): 11 s on 16 vCPUs (AMD EPYC).", "r²SCAN single point with electric field gradients (13 atoms, 405 k-points): 14 s on 4 vCPUs (AMD EPYC).", "r²SCAN single point (13 atoms, 405 k-points): 33 s on 4 vCPUs (AMD EPYC).", "Together these used 6.1 vCPU-minutes."]}}